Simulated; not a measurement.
{"material": "AlN with Zn on 16.7% of the cation sites and Si on 16.7% of the cation sites, as a (0001) film at +1% biaxial strain", "series": ["AlN with 8 X on cation sites and 8 Si on cation sites, in a cell of 48 formula units, as a film at +1% strain: the element X changes", "AlN with 8 Zn on cation sites and 8 X on cation sites, in a cell of 48 formula units, as a film at +1% strain: the element X changes", "AlN with n Zn on cation sites and n Si on cation sites, in a cell of 48 formula units, as a film at +1% strain: the number n changes", "AlN with 8 Zn on cation sites and 8 Si on cation sites, in a cell of 48 formula units, as a film: the strain changes"], "method": "Plane-wave PAW DFT in our DFT code, with static nuclei, in a neutral periodic cell of 48 formula units, Al32Zn8Si8N48. Structures were searched with the learned potential PET-MAD, which also proposed the steps, and relaxed on r²SCAN+rVV10's forces at the k-point (¼, ¼, ¼). Values in r²SCAN, PBEsol and LDA are each relaxed again in that functional, on its own lattice, and HSE06's are single points on the r²SCAN+rVV10 structures. Energies, gaps and charges are taken on four k-points that include Γ, after a search for lower electronic states, which also tries spin in the main method, and in the others if the gap is narrow. A gap is between the last filled and the first empty level there, a defect's included. The smooth cutoff is centred at 570 eV, or 510 eV in HSE06. The film is a bulk cell with no surfaces, whose plane is held at this strain from the same composition's stress-free wurtzite phase (positive is tensile). Its height is free. The cations are in one fixed quasi-random arrangement. Coordinations are Hoppe's effective ones, with their weighted bond lengths. The dopants' and vacancies' sites aren't searched again in the reversed state, so it can differ in energy. Uniform reversal is a climbing elastic band on which the columns of atoms along c are held in step. The atoms are otherwise free. A barrier is its top over the starting state. That top wasn't tested for a second unstable direction, so a lower way may lie beside it. The polarisation is half the charge that a reversal moves along c, by Berry phases. Those phases, and the images' and the reversed state's energies, are at (¼, ¼, ¼). The steepest slope is the field along c at which the band's own path would run downhill throughout. Nothing is relaxed in a field, so it only estimates the intrinsic coercive field. Real films switch by nuclei and moving walls, at lower fields. The free path holds no atoms, and its barrier depends on the cell's size. It was searched with PET-MAD, on which its way between the saddles rests. The other methods have only the saddle that is highest in the main one.", "known_errors": ["The checks against measurements give mean differences, for r²SCAN+rVV10 unless another method is named. Our marks were set beforehand. A value's is in brackets, and changes between compositions or stresses have to be within 50% of their size, with 80% going the right way.", "The polarisation, against the remanent one of AlScN, AlBN, AlYN, AlGdN, GaScN and ZnMgO films: 7% off on 15 values (mark 10%); the changes are 37% off; 6 of 6 go the right way. This met our marks.", "The steepest slope of a uniform reversal's energy against its polarisation, in stress-free cells, against alloy films' coercive fields: 4.0 times as large on 9 values (mark 50%). This missed our marks. In clamped AlScN it's 6 times. Films switch by nuclei and moving walls.", "That slope's relative changes, against those of coercive fields: the changes are 39% off; 12 of 14 go the right way. This met our marks.", "Barriers have no measured values. Other dopants weren't checked, nor the effects of vacancies.", "VASP's r²SCAN+rVV10 differs by 1% on 6 barriers (of 228 meV per formula unit on average).", "In undoped crystals, on 24 barriers (of 409 meV per formula unit on average), the differences from the RPA are 3% for r²SCAN+rVV10, 4% for r²SCAN, 8% for PBEsol, 4% for LDA and 2% for HSE06.", "The free path is searched twice, the second time harder, and the lower sound one is kept. ", "Our DFT code warns that the Berry phases' mesh is coarse, but 2×2×4 k-points changed 7 polarisations by 0.2% at most.", "Another quasi-random arrangement of the dopants changed 12 uniform barriers by 4% on average, and 19 meV per formula unit at most."], "starting_state": {"r²SCAN+rVV10": {"a_A": 3.129, "c_A": 4.97, "c_over_a": 1.588, "mean_u": 0.3818, "least_and_most_buckling_of_a_column_A": [0.48, 0.7], "volume_per_cation_site_A3": 21.07, "by_element": {"Al": {"coordination": 3.9, "bond_A": 1.891, "bader_charge_e": 2.5}, "Zn": {"coordination": 3.9, "bond_A": 2.018, "bader_charge_e": 1.11}, "Si": {"coordination": 3.9, "bond_A": 1.774, "bader_charge_e": 3.14}, "N": {"coordination": 3.7, "bond_A": 1.875, "bader_charge_e": -2.37}}, "mean_stress_in_the_plane_GPa": 4.4}, "gap_eV": {"r²SCAN+rVV10": 3.05, "HSE06": 3.92}}, "uniform_reversal": {"by the layered hexagonal structure": {"motion": "Each buckled layer flattens, and buckles the other way.", "barrier_meV_per_formula_unit": {"r²SCAN+rVV10": 445.1, "r²SCAN": 449.5, "PBEsol": 405.4, "LDA": 415.8, "HSE06": 446.5}, "polarisation_uC_per_cm2": {"r²SCAN+rVV10": 133.8, "r²SCAN": 133.5, "PBEsol": 132.8, "LDA": 135.1}, "steepest_slope_as_a_field_there_and_back_MV_per_cm": {"r²SCAN+rVV10": [38.4, 38.4], "r²SCAN": [38.5, 38.5], "PBEsol": [35.0, 35.0], "LDA": [36.5, 36.4]}, "reversed_state's_energy_meV_per_formula_unit": {"r²SCAN+rVV10": 0.0, "r²SCAN": 0.0, "PBEsol": 0.0, "LDA": 0.0}, "r²SCAN+rVV10": {"anions'_mean_travel_against_the_cations_A": 1.174, "effective_charge_of_an_anion_over_that_travel_e": -3.0, "images": {"charge_switched_uC_per_cm2": [0.0, 7.1, 18.8, 37.9, 65.3, 98.3, 134.3, 168.6, 200.6, 228.1, 248.2, 260.3, 267.5], "energy_meV_per_formula_unit": [0.0, 20.7, 78.2, 172.6, 295.7, 402.7, 445.4, 406.1, 303.7, 179.6, 79.9, 20.8, 0.0], "largest_force_left_eV_per_A": 0.04}}, "top": {"r²SCAN+rVV10": {"a_A": 3.129, "c_A": 4.496, "c_over_a": 1.437, "mean_u": 0.5006, "least_and_most_buckling_of_a_column_A": [-0.01, 0.0], "volume_per_cation_site_A3": 19.06, "by_element": {"Al": {"coordination": 3.5, "bond_A": 1.839, "bader_charge_e": 2.52}, "Zn": {"coordination": 3.6, "bond_A": 1.941, "bader_charge_e": 1.14}, "Si": {"coordination": 3.4, "bond_A": 1.725, "bader_charge_e": 3.16}, "N": {"coordination": 3.4, "bond_A": 1.822, "bader_charge_e": -2.4}}, "mean_stress_in_the_plane_GPa": -22.2}, "gap_eV": {"r²SCAN+rVV10": 2.96, "HSE06": 3.87}}}}, "lowest_free_path_found": {"search": "PET-MAD relaxed 10 paths, towards 1 reversed state. The one that was kept, by its r²SCAN+rVV10 top, began as the route by the layered hexagonal structure, taken by single columns. It has 20 high summits in PET-MAD, of which r²SCAN+rVV10 refined 1.", "barrier_meV_per_formula_unit": {"r²SCAN+rVV10": 91.0, "r²SCAN": 87.9, "PBEsol": 88.1, "LDA": 91.3, "HSE06": 88.9}, "r²SCAN+rVV10": {"barrier_eV_per_cell": 4.37, "barrier_over_the_lowest_uniform_one": 0.2, "columns_at_the_top": {"under a fifth of the way": 11, "on their way": 1, "over four fifths of the way": 12}}, "top": {"r²SCAN+rVV10": {"a_A": 3.129, "c_A": 5.036, "c_over_a": 1.61, "mean_u": 0.5096, "least_and_most_buckling_of_a_column_A": [-0.71, 0.72], "volume_per_cation_site_A3": 21.35, "by_element": {"Al": {"coordination": 3.9, "bond_A": 1.886, "bader_charge_e": 2.5}, "Zn": {"coordination": 3.8, "bond_A": 2.01, "bader_charge_e": 1.11}, "Si": {"coordination": 3.7, "bond_A": 1.765, "bader_charge_e": 3.13}, "N": {"coordination": 3.7, "bond_A": 1.871, "bader_charge_e": -2.37}}, "mean_stress_in_the_plane_GPa": 3.6}, "gap_eV": {"r²SCAN+rVV10": 2.81, "HSE06": 3.69}}}, "changes": {"from": "AlN with Zn on 16.7% of the cation sites and Si on 16.7% of the cation sites, as a (0001) film at 0% biaxial strain", "the barrier to uniform reversal by the layered hexagonal structure, in meV per formula unit": {"r²SCAN+rVV10": -64.3, "r²SCAN": -61.5, "PBEsol": -64.6, "LDA": -68.1, "HSE06": -63.7, "methods_agree_on_the_sign": "yes"}, "the barrier on the lowest free path found, in meV per formula unit": {"r²SCAN+rVV10": -2.0, "r²SCAN": -1.7, "PBEsol": -2.5, "LDA": -2.7, "HSE06": -1.7, "methods_agree_on_the_sign": "too close to tell"}, "the polarisation that reverses by the layered hexagonal structure, in μC/cm²": {"r²SCAN+rVV10": -4.4, "r²SCAN": -4.2, "PBEsol": -4.6, "LDA": -4.7, "methods_agree_on_the_sign": "yes"}}, "r²SCAN+rVV10_structure_at_the_top_by_the_layered_hexagonal_structure": {"cell_A": [[9.387, 0.0, 0.0], [0.0, 10.839, 0.0], [0.0, 0.0, 8.991]], "fractional_positions": {"Al": "0.0030 0.9976 0.9768; 0.1681 0.2506 0.9810; 0.9984 0.1653 0.2186; 0.0001 0.9959 0.4629; 0.1678 0.2507 0.4580; 0.0016 0.1639 0.7211; 0.1611 0.4128 0.7173; 0.9995 0.6690 0.2284; 0.1721 0.9121 0.2199; 0.0047 0.5011 0.4669; 0.9923 0.6650 0.7106; 0.1647 0.9186 0.7206; 0.3383 0.1664 0.2269; 0.4971 0.4188 0.2193; 0.4944 0.2540 0.4926; 0.3315 0.4993 0.9422; 0.5006 0.7491 0.9583; 0.5012 0.9169 0.2122; 0.5005 0.7484 0.4848; 0.5052 0.9205 0.7312; 0.8364 0.2537 0.9638; 0.6620 0.1729 0.2278; 0.6664 0.0000 0.4662; 0.8345 0.2455 0.4768; 0.6681 0.1651 0.7144; 0.8385 0.4144 0.7013; 0.6699 0.4930 0.9550; 0.8284 0.9173 0.2032; 0.6612 0.5013 0.4879; 0.8283 0.7556 0.4694; 0.6747 0.6688 0.7305; 0.8323 0.9194 0.7364", "Zn": "0.1714 0.4199 0.2204; 0.3327 0.0033 0.9679; 0.3365 0.9986 0.4734; 0.3250 0.1579 0.7101; 0.5035 0.4178 0.7221; 0.3389 0.6740 0.7310; 0.6639 0.0125 0.9735; 0.8345 0.7466 0.9672", "Si": "0.0033 0.4986 0.9709; 0.1655 0.7449 0.9480; 0.1670 0.7470 0.4924; 0.4969 0.2539 0.9513; 0.3340 0.6656 0.2127; 0.3309 0.5025 0.4973; 0.8307 0.4181 0.2396; 0.6649 0.6616 0.2147", "N": "0.0025 0.9952 0.2182; 0.1642 0.2468 0.2162; 0.0007 0.1649 0.4629; 0.1747 0.4227 0.4816; 0.9999 0.0001 0.7220; 0.1573 0.2520 0.7233; 0.9988 0.1658 0.9774; 0.1579 0.4225 0.9564; 0.9837 0.5011 0.2267; 0.1753 0.7413 0.2221; 0.0082 0.6700 0.4678; 0.1589 0.8987 0.4715; 0.9979 0.5017 0.7126; 0.1559 0.7492 0.7197; 0.0158 0.6549 0.9718; 0.1561 0.8959 0.9698; 0.3321 0.9977 0.2170; 0.5018 0.2568 0.2184; 0.3338 0.1752 0.4524; 0.4883 0.4271 0.4632; 0.3335 0.9855 0.7247; 0.5028 0.2460 0.7271; 0.3425 0.1832 0.9858; 0.4980 0.4145 0.9787; 0.3399 0.5136 0.2247; 0.4986 0.7359 0.2209; 0.3234 0.6629 0.4647; 0.5084 0.9074 0.4600; 0.3252 0.5003 0.7144; 0.5142 0.7522 0.7249; 0.3239 0.6684 0.9790; 0.5047 0.9082 0.9834; 0.6682 0.0068 0.2345; 0.8323 0.2625 0.2224; 0.6638 0.1734 0.4741; 0.8329 0.4173 0.4671; 0.6694 0.0015 0.7050; 0.8358 0.2506 0.7183; 0.6609 0.1897 0.9689; 0.8468 0.4233 0.9746; 0.6750 0.4996 0.2225; 0.8231 0.7441 0.2322; 0.6648 0.6629 0.4555; 0.8349 0.9186 0.4662; 0.6799 0.5044 0.7210; 0.8340 0.7524 0.7043; 0.6590 0.6558 0.9896; 0.8369 0.9191 0.9734"}}, "run_times": ["one route's r²SCAN+rVV10 relaxations and elastic bands in our DFT code, with starts and steps from PET-MAD (96 atoms): 724 s on 8 vCPUs (AMD EPYC 9755).", "a search for paths with PET-MAD, and its r²SCAN+rVV10 saddles in our DFT code, 2 runs (96 atoms): 4,064 to 6,554 s each on 16 vCPUs (Intel Xeon Platinum 8259CL, Intel Xeon Platinum 8488C).", "r²SCAN+rVV10 single points in our DFT code, with a search for lower electronic states and Bader charges (96 atoms): 271 s on 8 vCPUs (AMD EPYC 9755).", "the phases, bands and saddle relaxed again in r²SCAN, in our DFT code, with steps from PET-MAD (96 atoms): 381 s on 8 vCPUs (AMD EPYC 9755).", "r²SCAN single points in our DFT code, with a search for lower electronic states (96 atoms): 63 s on 8 vCPUs (AMD EPYC 9755).", "the phases, bands and saddle relaxed again in PBEsol, in our DFT code, with steps from PET-MAD (96 atoms): 439 s on 8 vCPUs (AMD EPYC 9755).", "PBEsol single points in our DFT code, with a search for lower electronic states (96 atoms): 59 s on 8 vCPUs (AMD EPYC 9755).", "the phases, bands and saddle relaxed again in LDA, in our DFT code, with steps from PET-MAD (96 atoms): 374 s on 8 vCPUs (AMD EPYC 9755).", "LDA single points in our DFT code, with a search for lower electronic states (96 atoms): 44 s on 8 vCPUs (AMD EPYC 9755).", "HSE06 single points in our DFT code, with a search for lower electronic states (96 atoms): 23 s on one H100.", "r²SCAN+rVV10 single points in our DFT code, with a search for lower electronic states and Berry phases (96 atoms): 137 s on 8 vCPUs (AMD EPYC 9755).", "r²SCAN single points in our DFT code, with a search for lower electronic states and Berry phases (96 atoms): 140 s on 8 vCPUs (AMD EPYC 9755).", "PBEsol single points in our DFT code, with a search for lower electronic states and Berry phases (96 atoms): 114 s on 8 vCPUs (AMD EPYC 9755).", "LDA single points in our DFT code, with a search for lower electronic states and Berry phases (96 atoms): 78 s on 8 vCPUs (AMD EPYC 9755)."]}